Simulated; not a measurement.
{"formula": "LiNbPt6", "space_group": "P4/mmm", "property": "optical response and colour of a metal", "method": {"name": "r²SCAN", "program": "dft", "known_error": "In our tests on 21 metals, its reflectance near 633 nm missed the measured one by 4 percentage points in the median, but by 19 to 28 in copper, TiN and AuAl₂, and in an earlier test by 38 in VN."}, "notes": ["The spectrum is that of independent particles, without local fields or spin–orbit coupling. The free electrons' damping isn't calculated, but taken as 0.1 eV. The transitions between bands are smeared by 0.1 eV, and their lifetimes, which would smooth peaks and dips, are left out.", "A reflectance is a flat surface's at normal incidence, and the colour is that of its mirror reflection in daylight. They and ε are means over polarisations. The film is free-standing and has that mean ε, and the sunlight is AM1.5G. The sphere is far smaller than the wavelength, and a value for a range is a mean over photon energy. The dip is the lowest clear local minimum from 390 to 750 nm, and its place is only rough.", "The lowest plasmon is taken as the first energy at which ε₁ rises through zero with an ε₂ under 2, or under 5 if that zero is sharp."], "caution": "The crystal's structure or ground state is in some doubt; see the notes after the results.", "values": {"unscreened_plasma_energy_of_free_electrons_eV": 4.43, "least_unscreened_plasma_energy_over_polarisations_eV": 3.87, "polarisation_of_plasmon_and_onset": "across c", "lowest_plasmon_eV": null, "interband_onset_eV": null, "reflectance_percent": {"450 nm": 66, "550 nm": 62, "633 nm": 59, "650 nm": 59}, "permittivity_at_633_nm": {"ε1": 7.0, "ε2": 34}, "dip_in_reflectance": {"wavelength_nm": 660, "reflectance_percent": 59}, "interband_ε2": {"0.5 eV": 23, "0.75 eV": 32, "1 eV": 41, "1.25 eV": 55, "1.5 eV": 44, "2 eV": 35, "3 eV": 25, "5 eV": 7.0}, "colour_CIELAB": {"L*": 83, "a*": -2, "b*": -3, "C*": 3}, "sunlight_absorbed_by_an_opaque_piece_percent": 37, "daylight_through_a_10_nm_film_percent": 11, "width_of_hyperbolic_range_eV": 0.0, "absorption_of_a_small_sphere_in_water_um2_per_um3": {"400 to 700 nm": 8.0, "700 to 1350 nm": 2.9}, "mean_interband_ε2_from_800_to_2500_nm": 40}, "structure": {"cell": {"a": 3.935, "c": 7.719}, "sites": [["Li", "1a", 0, 0, 0], ["Nb", "1b", 0, 0, 0.5], ["Pt", "1c", 0.5, 0.5, 0], ["Pt", "1d", 0.5, 0.5, 0.5], ["Pt", "4i", 0, 0.5, 0.2481]], "relaxed_in": "r²SCAN", "starting_structure": "a calculated one from the Alexandria database"}, "ground_state": {"method": "r²SCAN", "program": "dft", "energy_above_hull_meV_per_atom": 23, "magnetic_order": "none"}, "notes_on_the_results": {"notes": ["The free electrons' plasma energy is 4.43 eV (4.7 across c and 3.9 along c). The plasmon is given for light polarised across c, where the crystal conducts best. That polarisation's ε₁ first rises through zero at 0.66 eV, but with an ε₂ of 34 that is too damped to count as a plasmon. That polarisation has no plasmon up to 24 eV.", "Up to 8 eV, the mean ε₂ of the transitions between bands has a local peak of 55 at 1.3 eV. For light polarised across c, the ε₂ of the transitions between bands is already over 1 at 0.3 eV, the lowest energy that is looked at, so no onset is given.", "At 633 nm, depending on the polarisation, it reflects 62% across c and 53% along c, a contrast of 9 points.", "The absorption of a small sphere of it in water has no strong, clear peak between 0.5 and 5 eV, but rises to 68 μm² per μm³ by 5 eV. The sphere's plasmon needs ε₁ near −3.5 and a small ε₂.", "From 2.29 eV to 2.57 eV, ε₁ is negative for one polarisation and positive for another, and that is the widest of several such stretches. But to count as hyperbolic it has to be larger in size than ε₂ in both, and no such range is 0.05 eV wide. Within that stretch it comes nearest at 2.43 eV, where ε is −5.9 + 38i across c and 5.8 + 39i along c.", "The remaining notes are on the crystal's structure and ground state.", "The crystal lies 23 meV per atom above another structure of this formula, one built by analogy with a form of LiPaPt₆, in space group P4/mmm too but with its atoms arranged differently."]}, "run_times": {"this_property": ["r²SCAN single point with independent-particle optics (8 atoms, 486 k-points, 135 bands, k·p interpolation between the k-points): 91 s on 4 vCPUs (Intel Xeon)."]}}